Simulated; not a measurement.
{"formula": "Mg4SiS6", "space_group": "Cc", "property": "orbital make-up of the electronic states", "method": {"name": "r²SCAN, with Löwdin's projections of the states", "program": "our DFT code", "known_error": "In our tests on 61 crystals, our DFT code and VASP agreed within 0.05 eV on a centre and 1 point on a share nine times in ten, but another choice of orbitals often changes a share by 10 to 60% of itself, and typically moves a centre by 0.1 eV, or by 0.3 for an early metal's d and 0.7 for a metal's p."}, "notes": ["Our DFT code projects the states on free atoms' orbitals, made orthogonal by Löwdin's method, and our own script averages over energy, so counts and shares are approximate.", "A shell's centre is the mean energy of the middle 80% of its filled states, over all its element's atoms, and its marks are the means around their 10% and 90% points. Its count includes its share of the bonds, so a formally empty shell has one too.", "Energies are from the valence-band top, and states are counted down to −17 eV. A shell may have gaps between its marks, so its centre is a mean and needn't be a level. Weight in a distant band can pull a mark far out, and the centre too.", "The shares of the highest filled and the lowest empty state are means over any states that are degenerate with them. Those within 0.3 eV can differ, since a flatter band nearby can outweigh that state.", "The remaining notes are on the crystal's structure and ground state.", "The gap in r²SCAN is typically 20 to 30% too narrow, by our tests."], "caution": "Some of these results are doubtful; see the notes after them.", "structure": {"cell": {"a": 12.115, "b": 6.878, "c": 12.183, "beta": 110.7}, "sites": [["Mg", "4a", 0, 0.0857, 0], ["Mg", "4a", 0.1338, 0.3139, 0.3487], ["Mg", "4a", 0.3211, 0.385, 0.6918], ["Mg", "4a", 0.3477, 0.1105, 0.0028], ["Si", "4a", 0.0698, 0.2233, 0.7528], ["S", "4a", 0.1182, 0.472, 0.6771], ["S", "4a", 0.1373, 0.032, 0.206], ["S", "4a", 0.1434, 0.2693, 0.9368], ["S", "4a", 0.3236, 0.2433, 0.5073], ["S", "4a", 0.3843, 0.2693, 0.1959], ["S", "4a", 0.4514, 0.277, 0.8871]], "relaxed_in": "r²SCAN", "starting_structure": "a calculated one from the Alexandria database"}, "values": {"filled_shells": {"Si 3p": {"electrons_per_atom": 2.3, "centre_eV": null, "lower_mark_eV": null, "upper_mark_eV": -2.6}, "S 3p": {"electrons_per_atom": 5.2, "centre_eV": -1.97, "lower_mark_eV": -4.1, "upper_mark_eV": -0.7}}, "shares_within_0.3_eV_of_the_valence_band_top_percent": {"S 3p": 97, "the rest": 3}, "shares_within_0.3_eV_of_the_conduction_band_bottom_percent": {"S 3p": 22, "Si 3p": 1, "the rest": 77}, "shares_of_the_highest_filled_state_percent": {"S 3p": 98, "the rest": 2}, "shares_of_the_lowest_empty_state_percent": {"S 3p": 20, "the rest": 80}}, "ground_state": {"method": "r²SCAN", "program": "our DFT code", "energy_above_hull_meV_per_atom": 44, "magnetic_order": "none"}, "notes_on_the_results": {"notes": ["Part of Si 3p lies far down, among the s bands, which pull its lower mark down to −12.2 eV, and can pull its centre too, which comes out at −6.76 eV, so neither is given as a value.", "The rest of the states lies in shells that aren't named, such as most elements' outer s, or in no orbital, as between the atoms. At the conduction-band bottom it is so large that the named shells are a poor description. Most metals' empty p shells aren't projected on, so their neighbours' counts and shares take in part of that weight."]}, "run_times": {"this_property": ["Our DFT code, r²SCAN single point with density of states (22 atoms, 5×5×5 k-mesh, 10×10×10 k-mesh for the density of states): 2.4 min on 16 vCPUs (AMD EPYC)."]}}